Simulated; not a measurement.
{"what": "Modifying a surface, as before an etch: added HBr, on bare monoclinic HfO₂(-111)", "coverage": "7 HBr molecules in the cell, which is 5.3 per nm², or 7/3 for each (1×1) cell of the unreconstructed face", "series": "The coverage changes, through 1, 2, 4, 7, 9 and 14 in the cell.", "method": "Plane-wave PAW DFT in our DFT code, with a smooth cutoff centred on 570 eV, a Γ-centred 2×2 mesh, a dipole correction, and Gaussian smearing of 0.02 eV, extrapolated to zero. Slabs and gases were relaxed in r²SCAN+rVV10. RPBE, rev-vdW-DF2 and HSE06 are single points on the r²SCAN+rVV10 structures and lattice, and of those only rev-vdW-DF2 has dispersion. The cell keeps the untreated lattice, so a modified layer can be strained. Energies have no zero-point, thermal or spin–orbit terms, and none is a barrier. Each slab's energy had a search for lower electronic states, spin-polarised ones included (a lighter one in HSE06). Each gas is the lowest of a few shapes, in each functional's own lowest spin, which needn't be the measured ground state.", "starting_surface": "Hf₃₆O₇₂, over 131.0 Å². The slab was cut from the bulk crystal, with 3 trilayers, of which the lowest is held. Its back is bare and relaxed.", "search": "Basin hopping with short anneals, on the learned potentials PET-MAD-XS and PET-MAD-S (1.6), which have no spin, tried 12,473 structures, with the added atoms on the surface, in its bonds and beneath it. From the lowest, 200 more were tried on another learned potential. The lowest structures on like materials, at a neighbouring coverage (after a further search) and with other added elements were also tried here, first on a learned potential. The structure shown was missed by this coverage's own search, and made from the lowest on a material with other elements of the same groups. The surface's own atoms could move, but none was added or lost. A structure didn't count if a molecule had come off (but for a hydride that hydrogen bonds hold), if two like added atoms had bonded, if one lay among the held atoms, or if it stood over 6 Å above the starting top. DFT calculated 23 of them and relaxed 19, with PET-MAD-S choosing the optimiser's steps. The lowest in this cell needn't be the real surface's form, nor one that it can reach.", "known_errors": "This surface's values haven't been checked against measurements. On elemental metals, r²SCAN+rVV10 overbound 14 measured adatoms by a mean 12% of their bonds (0.41 eV), and RPBE erred by 5%. Against nine measured enthalpies of reactions among main-group gases, the bare electronic energies were off by a mean 2% (0.16 eV) in r²SCAN+rVV10, 8% in RPBE, 5% in rev-vdW-DF2 and 2% in HSE06. Against four of tungsten's fluorides, which also lack spin–orbit coupling, r²SCAN+rVV10 overbound by a mean 7% (0.9 eV). Removal energies haven't been checked against measurements, and aren't etch rates. They can jump by several eV between coverages, with how well the hole heals. Of about 1,600 whose remaining atoms another calculation also reached, a fifth were over 10% lower with the rest in its lowest known form. RPBE's removal energies can be far below the others'. In one test each on Si, TiN and HfO₂, relaxing the slabs in RPBE at its own volume raised them by 1, 5 and 19% (up to 0.65 eV), which closed under a fifth of that difference. A second search, twice as hard and from another seed, ended over 0.05 eV a cell above or below the first in 3 of 78 plain overlayers, and in 33 of 76 rebuilt layers. Those 33 differed by a median 3% of the mean reaction energy (0.04 eV), and four by over 10%. On the same structures and one k-point, VASP differed from our DFT code by a mean 0.7% in both 173 reaction energies (0.01 eV) and 100 removal energies (0.03 eV). Lower structures can still have been missed. A rebuilt layer's shift of levels depends on the structure that its search ended in, which all the methods share. In 76 such layers a second search moved it by a mean 22% (0.24 eV) in r²SCAN+rVV10, and by up to 2 eV, with a change of sign. It moved 78 plain overlayers' shifts by a mean 4%, and seven of those by 0.05 to 0.5 eV.", "lowest_structure_in_r²SCAN+rVV10": "Back bonds broken in the cell: 4. Added atoms that lie beneath a neighbour, other than H on N, O or a halogen: 0. Still whole: 0 of the 7 HBr. New bonds among the surface's own atoms: 2 Hf–O. Formed, and still on the surface: 2 H₂O (2 bonded to an atom of the surface).", "reaction_energies_eV (negative is downhill)": [{"reaction": "HBr(g) → HBr(surface, split or whole)", "mean_from_the_starting_surface": {"r²SCAN+rVV10": -1.78, "RPBE": -0.82, "rev-vdW-DF2": -1.5, "HSE06": -1.41}, "methods_on_its_sign": "they agree", "mean_from_4_to_7_in_the_cell": {"r²SCAN+rVV10": -1.36, "RPBE": -0.43, "rev-vdW-DF2": -1.11, "HSE06": -1.0}}], "taking_off_an_atom": {"about": "The energy to take one atom of the surface into the gas, alone or with ligands from within 5 Å. PET-MAD-S ranked up to 12 unlike atoms that have enough within that reach, mostly with only their own and the nearest others, and DFT relaxed what the easiest of those left behind. That had no further search, so each value is an upper bound on its reaction's energy in this cell. A lone atom was taken from a modified site. Bonds and moves are net changes, since a like atom can drop into the hole. Only these products were tried.", "from_this_surface": [{"leaves_as": "HfBr₄(g)", "its_unpaired_electrons_in_r²SCAN+rVV10": 0, "energy_eV": {"r²SCAN+rVV10": 6.65, "RPBE": 2.34, "rev-vdW-DF2": 5.67, "HSE06": 4.77}, "methods_on_the_sign": "they agree", "bonds_cut": {"Hf–O": 5, "Hf–Br": 4}, "its_ligands": "It had 1 of its 4 ligands, and took 3 from other atoms.", "atoms_tried": 5, "largest_move_of_the_rest_Å": 1.57, "with_the_rest_in_its_lowest_known_form": {"about": "Another calculation reached a lower structure of the remaining atoms, by taking HfBr₄ off the surface with added HBr (7 in the cell), in another structure of that surface. Getting there from this one may take several hops, which weren't calculated.", "energy_eV": {"r²SCAN+rVV10": 6.29, "RPBE": 1.75, "rev-vdW-DF2": 5.24, "HSE06": 4.37}}}, {"leaves_as": "H₂O(g)", "its_unpaired_electrons_in_r²SCAN+rVV10": 0, "energy_eV": {"r²SCAN+rVV10": 1.46, "RPBE": 0.59, "rev-vdW-DF2": 1.2, "HSE06": 1.16}, "methods_on_the_sign": "they agree", "bonds_cut": {"Hf–O": 2, "O–H": 1}, "net_bonds_gained_by_the_rest": {"Hf–Br": 1}, "its_ligands": "It had 1 of its 2 ligands, and took 1 from other atoms.", "atoms_tried": 12, "largest_move_of_the_rest_Å": 2.63}]}, "the_modified_layer": {"about": "All in r²SCAN+rVV10, as means over each group. For the surface's own atoms, two numbers are the values before and after the modification. Bonds are judged by distance. A back bond joins two of the starting surface's atoms, other than H and terminal groups, and counts as broken once it's 25% longer or another atom has gone into it. ICOHP (more negative for a stronger covalent bond, and not a bond energy) and the bond order ICOBI come from our DFT code's own, still provisional projection, and compare only between bonds of the same elements. Bader's charges are left out where their basins are in doubt. Löwdin's depend on the projection, and show only trends.", "added_atoms": [{"atoms": "4 Br, bonded to 1 Hf", "height_over_those_Å": 2.68, "Bader_charge_e": -0.67, "Löwdin_charge_e": -0.4, "Br–Hf": {"length_Å": 2.716, "range_Å": [2.67, 2.76], "ICOHP_eV": -3.4, "ICOBI": 0.6}}, {"atoms": "3 Br, bonded to 2 Hf", "height_over_those_Å": 2.12, "Bader_charge_e": -0.63, "Löwdin_charge_e": -0.25, "Br–Hf": {"length_Å": 2.772, "range_Å": [2.67, 2.95], "ICOHP_eV": -2.95, "ICOBI": 0.5}}, {"atoms": "7 H, bonded to 1 O", "height_over_those_Å": 0.65, "Bader_charge_e": 0.62, "Löwdin_charge_e": 0.39, "H–O": {"length_Å": 0.983, "ICOHP_eV": -8.74, "ICOBI": 0.71}}], "lowest_and_highest_added_atom_over_the_starting_top_Å": [0.39, 1.86], "mean_distance_to_the_nearest_like_added_atom_Å": {"H": 2.16, "Br": 3.8}, "the_surface's_atoms": [{"atoms": "8 Hf, bonded to 1 Br of the added atoms", "rise_Å": -0.02, "Bader_charge_e": [2.69, 2.67], "change_of_Löwdin_charge_e": -0.1, "back_bonds_an_atom": {"before": 6.2, "kept": 5.9, "broken": 0.4}, "kept_back_bonds": {"to": "O", "length_Å": [2.147, 2.126], "ICOHP_eV": [-4.5, -4.55], "ICOBI": [0.559, 0.542]}}, {"atoms": "1 Hf, bonded to 2 Br of the added atoms", "rise_Å": -0.02, "Bader_charge_e": [2.69, 2.66], "change_of_Löwdin_charge_e": -0.13, "back_bonds_an_atom": {"before": 6.0, "kept": 5.0, "broken": 1.0}, "kept_back_bonds": {"to": "O", "length_Å": [2.171, 2.098], "ICOHP_eV": [-4.33, -4.77], "ICOBI": [0.541, 0.573]}}, {"atoms": "3 O, bonded to 1 H of the added atoms", "rise_Å": -0.01, "Bader_charge_e": [-1.34, -1.34], "change_of_Löwdin_charge_e": 0.05, "back_bonds_an_atom": {"before": 2.7, "kept": 2.7}, "kept_back_bonds": {"to": "Hf", "length_Å": [2.139, 2.217], "ICOHP_eV": [-5.02, -3.64], "ICOBI": [0.67, 0.416]}}, {"atoms": "2 O, bonded to 2 H of the added atoms", "rise_Å": 0.95, "Bader_charge_e": [-1.25, -1.25], "change_of_Löwdin_charge_e": 0.02, "back_bonds_an_atom": {"before": 2.0, "kept": 0.0, "broken": 2.0, "new": {"Hf": 1.0}}}], "broken_back_bonds_in_the_cell": 4}, "levels_eV": {"about": "The edges are the highest filled and lowest empty levels on the mesh, from the vacuum over the top face. The whole slab's are often states of its untreated back, so the upper half's take only levels with a third or more of their weight above about the starting slab's middle, and can jump by 1 eV or more as a level crosses that share. They are a thin slab's, which may be surface states, and aren't the bulk's ionisation energy or electron affinity.", "edges": {"r²SCAN+rVV10": {"before": {"whole_slab": [-6.84, -2.36], "upper_half": [-6.84, -2.36]}, "after": {"whole_slab": [-7.21, -3.6], "upper_half": [-7.21, -3.6]}}, "HSE06": {"before": {"whole_slab": [-7.53, -1.91], "upper_half": [-7.53, -1.91]}, "after": {"whole_slab": [-7.7, -3.21], "upper_half": [-7.7, -3.21]}}}, "rise_of_the_vacuum_level_over_the_held_atoms'_potential": {"r²SCAN+rVV10": 1.07, "RPBE": 1.08, "rev-vdW-DF2": 0.93, "HSE06": 1.12}}, "other_structures": {"others_that_r²SCAN+rVV10_relaxed_to_within_0.01_to_0.2_eV_a_cell": 1, "some_with_other_sites_or_bonds (which needn't be the next lowest)": [{"r²SCAN+rVV10_energy_above_this_one_eV_a_cell": 0.18, "added_atoms": "7 H bonded to 1 O; 4 Br bonded to 1 Hf; 3 Br bonded to 2 Hf. Broken bonds of the surface's own: 6. New ones: 3."}, {"r²SCAN+rVV10_energy_above_this_one_eV_a_cell": 0.32, "added_atoms": "7 H bonded to 1 O; 4 Br bonded to 2 Hf; 3 Br bonded to 1 Hf. Broken bonds of the surface's own: 5. New ones: 2."}, {"r²SCAN+rVV10_energy_above_this_one_eV_a_cell": 0.47, "added_atoms": "7 H bonded to 1 O; 4 Br bonded to 1 Hf; 3 Br bonded to 2 Hf. Broken bonds of the surface's own: 2. New ones: 1."}]}, "structure": {"about": "Relaxed in r²SCAN+rVV10, in Cartesian Å, and without its 63 deepest atoms.", "cell": [[11.87, 0.0, 0.0], [-4.945, 11.033, 0.0], [0.0, 0.0, 28.0]], "added": ["Br -1.68 3.76 12.63", "Br 4.67 3.25 12.40", "Br 5.36 10.73 12.35", "H -1.23 6.10 12.22", "H -0.11 7.20 12.20", "H 8.23 2.72 12.13", "Br 2.17 6.39 12.06", "H 6.64 2.57 12.00", "Br -2.89 10.47 11.81", "H 0.55 2.37 11.71", "Br 1.11 9.95 11.57", "Br 6.78 6.34 11.57", "H 9.76 1.44 11.18", "H 4.16 5.15 11.16"], "others": ["O -0.99 6.97 11.83", "O 7.51 2.29 11.61", "O 0.47 2.60 10.77", "O 9.64 1.66 10.22", "O 4.12 5.30 10.19", "O 3.91 8.97 10.17", "O -2.36 5.38 10.15", "O 3.24 1.67 10.12", "Hf -1.21 3.64 9.92", "Hf -0.72 10.89 9.85", "Hf 5.03 7.29 9.79", "O -1.53 8.93 9.79", "O 0.09 5.16 9.75", "O 6.37 8.80 9.74", "O 5.66 1.42 9.71", "Hf 5.18 10.55 9.69", "Hf 4.50 3.17 9.64", "Hf -1.14 6.97 9.60", "Hf 1.97 5.72 9.47", "Hf 7.56 2.01 9.45", "O 6.48 3.83 9.44", "Hf -3.57 9.38 9.39", "O 0.87 7.53 9.35", "O 0.17 0.14 9.31", "Hf 1.43 1.72 9.17", "Hf 2.15 9.07 9.15", "Hf 7.78 5.37 9.12", "O 8.09 0.05 8.91", "O 2.49 3.78 8.88", "O -3.24 7.37 8.83", "O 8.87 3.52 8.64", "O 3.27 7.18 8.61", "O -2.38 10.94 8.55", "O 0.47 10.13 8.36", "O 6.04 6.39 8.34", "O -0.23 2.77 8.33", "O 5.13 10.19 7.63", "O 4.50 2.89 7.61", "O -1.14 6.55 7.59", "O 7.23 1.92 7.28", "O 1.62 5.61 7.27", "O -3.97 9.29 7.25", "O 2.45 9.17 7.08", "O 8.05 5.48 7.04", "O 1.78 1.86 7.04"]}, "run_times": ["r²SCAN+rVV10 relaxation of the starting surface in our DFT code, with other functionals' single points (108 atoms): 774 s on 16 vCPUs (AMD EPYC).", "r²SCAN+rVV10 relaxations of a gas in our DFT code, with other functionals' single points, 3 runs (2 to 5 atoms): 159 to 800 s each on 8 vCPUs (AMD EPYC).", "relaxations with the treatment undone, on the learned potential PET-MAD-S (1.6): 42 s on 16 vCPUs (AMD EPYC 9755).", "HSE06 single points in our DFT code, from r²SCAN+rVV10's states (108 atoms): 64 s on one H200.", "basin hopping on the learned potentials PET-MAD-XS and PET-MAD-S (1.6), 3 runs (122 atoms): 4,183 to 4,645 s each on 16 vCPUs (AMD EPYC, Intel Xeon).", "random changes to structures, with no calculation: 7 s on 4 vCPUs (AMD EPYC).", "relaxations with a learned potential, and not DFT, 4 runs (122 atoms): 2 to 35 s each on one shared H100.", "r²SCAN+rVV10 relaxations of a coverage's candidates in our DFT code, with other functionals' single points, 3 runs (122 atoms): 1,961 to 4,161 s each on 16 vCPUs (AMD EPYC, AMD EPYC 9755, Intel Xeon 6975P-C).", "r²SCAN+rVV10 relaxations of the surfaces that products leave behind, in our DFT code, with other functionals' single points (117 atoms): 4,412 s on 16 vCPUs (AMD EPYC 9755).", "HSE06 single points in our DFT code, from r²SCAN+rVV10's states (119 atoms): 181 s on one H100."]}